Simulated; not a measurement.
{"formula": "Mn6Co5Ge", "space_group": "Cmmm", "property": "magnetic ground state among collinear orders", "method": {"name": "r²SCAN", "program": "dft", "known_error": "On metals of V to Ni other than oxides and halides in our tests, it told rightly whether a magnet has a net moment or is an antiferromagnet in 82 of 96, made strong magnets' net moments 14% too large on average, and gave moments to 13 of 22 that have no magnetic order. Its competing phases and elements may have used one too. Put on one zero, their energies agreed within 0.13 meV per atom in nine of ten, but about one magnetic run in fifty ended in another state."}, "notes": ["The moments are spins alone, and a site's is that within a sphere whose radius is about 0.4 of its atom's shortest bond.", "A label such as Mn1 counts that element's sites, in the structure's order.", "The polarisation is averaged over about 0.1 eV.", "Moments that are too large can reverse the polarisation's sign, as they do in iron.", "r²SCAN puts the magnetic metals Cr, Fe and Co too low in energy beside many of their compounds, so one that has been made can seem unstable, most of all where that element is among its competing phases.", "In our tests r²SCAN made most magnetic metals' net moments too large, a few by over half. A weak moment can be several times too large, and even a large one may not be real.", "r²SCAN's large moments on Mn made several metals' volumes over 5% too large in our tests."], "caution": "Some of these results are doubtful; see the notes after them.", "structure": {"cell": {"a": 4.089, "b": 12.277, "c": 5.793}, "sites": [["Mn", "4k", 0, 0, 0.2383], ["Mn", "8n", 0, 0.3287, 0.245], ["Co", "2b", 0.5, 0, 0], ["Co", "4i", 0, 0.1653, 0], ["Co", "4j", 0, 0.1653, 0.5], ["Ge", "2c", 0.5, 0, 0.5]], "relaxed_in": "r²SCAN", "starting_structure": "a calculated one from the Alexandria database"}, "values": {"magnetic_order": "ferromagnetic", "kind_of_order_is_decided_in_this_method": true, "net_moment_μB_per_formula_unit": 26.52, "magnetisation_T": 2.13, "site_moments_μB": {"Mn1": 3.15, "Mn2": 3.23, "Co1": 1.66, "Co2": 1.57, "Co3": 1.6, "Ge": -0.15}, "spin_polarisation_at_fermi_level_percent": 12, "list_of_orders": [{"order": "parallel spins", "energy_meV_per_magnetic_atom": 0}, {"order": "spins opposed in none of the Co2–Mn1 pairs at 2.45 Å, all of the Co2–Mn2 pairs at 2.46 Å, none of the Co1–Mn1 pairs at 2.47 Å and all of the Co3–Mn2 pairs at 2.49 Å", "energy_meV_per_magnetic_atom": 92}, {"order": "spins opposed in none of the Co2–Mn1 pairs at 2.45 Å, none of the Co2–Mn2 pairs at 2.46 Å, half of the Co1–Mn1 pairs at 2.47 Å and none of the Co3–Mn2 pairs at 2.49 Å", "energy_meV_per_magnetic_atom": 107}, {"order": "spins opposed in all of the Co2–Mn1 pairs at 2.45 Å, none of the Co2–Mn2 pairs at 2.46 Å, all of the Co1–Mn1 pairs at 2.47 Å and none of the Co3–Mn2 pairs at 2.49 Å", "energy_meV_per_magnetic_atom": 133}]}, "ground_state": {"method": "r²SCAN", "program": "dft", "energy_above_hull_meV_per_atom": 43}, "notes_on_the_results": {"notes": ["By their coarse meshes of k-points, the list's energies can be several meV off.", "This is the lowest state found from 36 collinear starts. The list's distances and energies, per Mn or Co atom, are from rougher runs with fewer k-points, on the structure relaxed from parallel spins. With the two compared states relaxed and with the full k-points, the best other state lies 75 meV per Mn or Co atom higher. The list leaves out further states, from +133 up."]}}